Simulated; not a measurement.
{"material": "amorphous Si₆₉Al₂₅B₆ oxide", "family": "silicate glasses and oxynitrides", "design": {"base": "Si", "second": "Al", "second_percent": 25, "third": "B", "third_percent": 6, "fourth": null, "fourth_percent": 0, "nitrogen": 0}, "nominal_atomic_percent": {"Al": 8.79, "B": 2.11, "O": 64.85, "Si": 24.25}, "method": "One cell of this glass, which learned potentials quenched from the melt and DFT then relaxed. One cell's values scatter about the glass's. Springs kept the hot anions from pairing. So fast a quench leaves more disorder than a real glass has, and the composition may really crystallise or unmix. VASP then calculated the cells in r²SCAN+rVV10 at one k-point, without spin. A cell counts as relaxed if no force is over 0.15 eV/Å. A learned potential proposes how the ions follow a strain or a field, and directions in which it slides are pinned. That can leave one cell's modulus a fifth too high. The moduli are Voigt's averages, an upper bound. Neighbours are counted within 1.32 times the cation's usual distance to its three nearest anions, and their means are over the cations. The mean bond length averages each kind of bond's median. The formation energy is from the elements' crystals and molecules, whose runs had their own cutoff and k-meshes, with no correction. The electrons' responses are plain r²SCAN's. The spectrum is of independent electrons on a finer mesh, with the empty bands raised by HSE06's shift. Tauc's line is fitted where α is 30,000 to 200,000 per cm, and no gap is given where it ends well below the cells' lowest transitions. The index is at 633 nm, from ε∞ in a finite field, with that spectrum's dispersion.", "check_against_measurements": {"summary": "Against measurements on dense films and bulk glasses of oxides and oxynitrides, this method's mean error, and its root-mean-square error in a change, were: density 1% low and 5% (45 cases); Young's modulus 18% low and 21% (29 cases); index 1% high and 3% (34 cases); dielectric constant κ 3% low and 37% (76 cases); Tauc gap 13% low and 23% (31 cases, and 1 with no value). Over amorphous materials of all sorts, they were 1% high and 2% for 50 bond lengths, and 1% high and 13% for 53 coordination numbers. No formation energy or thermal conductivity was compared.", "properties": {"density": {"bar": "met", "least_change_taken_as_resolved": "12%"}, "Young's modulus": {"bar": "missed, with an error in a change of 21% (23% among films), against a bar of 11% and 64% for predicting no change", "least_change_taken_as_resolved": "26%"}, "refractive index": {"bar": "missed, with an error in a change of 4.1% among films, against a bar of 3.5% and 19% for predicting no change", "least_change_taken_as_resolved": "7%"}, "dielectric constant κ": {"bar": "missed, with an error in a change of 37% (45% among films), against a bar of 15% and 90% for predicting no change", "least_change_taken_as_resolved": "57%"}, "Tauc gap": {"bar": "missed, with an error in a change of 23%, against a bar of 9% and 39% for predicting no change", "least_change_taken_as_resolved": "26%"}, "mean bond length": {"bar": "missed, with an error in a change of 2.7% among films, against a bar of 2% and 22% for predicting no change", "least_change_taken_as_resolved": "4%"}, "mean coordination number": {"bar": "missed, with an error in a change of 13% (15% among films), against a bar of 10% and 69% for predicting no change", "least_change_taken_as_resolved": "17%"}}}, "atoms_in_the_cell": {"Al": 9, "B": 3, "O": 66, "Si": 24}, "density_g_per_cm3": 2.317, "youngs_modulus_gpa": 63.918, "mean_coordination": 3.917, "mean_bond_length_angstrom": 1.634, "formation_energy_ev_per_atom": -2.935, "bulk_modulus_gpa": 34.775, "shear_modulus_gpa": 26.774, "failures": [], "structure_from_the_learned_potential": {"cubic_cell_side_angstrom": 11.311, "positions_angstrom": {"Al": [[9.033, 5.098, 5.617], [8.166, 7.291, 11.268], [4.396, 2.98, 4.175], [8.72, 10.935, 5.238], [2.113, 1.347, 3.066], [11.025, 9.844, 5.972], [9.395, 4.924, 10.986], [4.239, 10.389, 4.203], [2.198, 2.315, 6.203]], "B": [[6.894, 9.305, 3.873], [3.687, 5.461, 1.263], [1.413, 7.356, 8.012]], "O": [[2.346, 11.171, 0.143], [7.387, 8.054, 3.879], [9.696, 10.742, 1.693], [2.31, 8.135, 7.327], [10.648, 9.063, 10.893], [10.331, 10.683, 4.433], [0.037, 9.204, 2.265], [5.554, 9.507, 3.208], [7.261, 8.132, 10.103], [8.108, 3.134, 2.72], [3.213, 6.215, 2.298], [3.483, 1.41, 6.964], [5.407, 2.717, 5.724], [3.22, 5.385, 8.673], [9.614, 1.457, 7.885], [5.471, 4.614, 9.848], [5.22, 6.737, 3.883], [6.471, 9.987, 0.74], [4.007, 9.202, 1.174], [5.373, 4.773, 7.29], [3.396, 9.367, 5.225], [8.481, 1.255, 5.641], [4.591, 0.434, 0.542], [5.581, 9.575, 8.762], [8.904, 8.174, 1.256], [9.782, 6.646, 10.453], [0.01, 10.737, 7.417], [2.826, 4.708, 0.517], [3.859, 4.574, 4.213], [0.64, 1.72, 6.546], [9.25, 9.429, 6.214], [5.283, 6.997, 8.744], [1.021, 4.023, 8.943], [2.742, 6.905, 4.862], [0.851, 7.736, 9.223], [2.805, 2.093, 4.478], [2.324, 3.976, 6.603], [9.628, 3.673, 6.414], [7.066, 1.08, 1.413], [3.993, 0.187, 9.301], [3.237, 11.114, 2.811], [7.396, 10.413, 4.308], [3.124, 2.387, 10.595], [0.383, 1.522, 9.249], [7.36, 2.913, 7.4], [9.239, 6.693, 6.335], [5.03, 5.472, 0.965], [5.455, 2.556, 2.894], [7.463, 5.608, 2.668], [9.942, 3.653, 9.984], [9.646, 4.801, 1.356], [6.482, 0.425, 10.071], [0.827, 8.745, 5.318], [7.265, 4.759, 5.477], [2.575, 2.415, 1.821], [9.751, 8.271, 8.434], [7.585, 5.572, 11.125], [4.987, 0.371, 4.98], [0.741, 3.086, 0.037], [9.64, 5.017, 3.994], [6.51, 3.352, 0.589], [5.898, 0.557, 7.471], [7.297, 8.134, 7.437], [6.252, 7.573, 1.598], [0.633, 0.555, 2.861], [1.055, 6.155, 7.47]], "Si": [[2.317, 8.259, 5.676], [2.275, 3.202, 0.469], [10.117, 9.218, 1.126], [8.817, 4.627, 2.713], [4.817, 5.456, 8.624], [10.878, 10.691, 2.864], [6.779, 2.588, 2.01], [6.125, 4.776, 11.292], [8.876, 8.038, 7.077], [5.533, 11.155, 8.856], [3.414, 10.697, 1.257], [6.304, 0.222, 0.338], [11.178, 1.0, 7.76], [3.715, 6.099, 3.863], [6.387, 8.169, 8.771], [4.92, 1.199, 6.344], [6.43, 3.875, 6.487], [8.811, 2.357, 6.8], [10.633, 7.912, 9.729], [3.377, 0.836, 10.593], [6.598, 6.848, 3.087], [0.117, 3.037, 9.831], [5.567, 8.997, 1.603], [1.903, 4.822, 7.866]]}}, "structure_relaxed_by_dft": {"cubic_cell_side_angstrom": 11.285, "positions_angstrom": {"Al": [[9.039, 5.086, 5.608], [8.124, 7.273, 11.265], [4.385, 2.961, 4.153], [8.694, 10.925, 5.231], [2.108, 1.352, 3.048], [10.987, 9.814, 5.957], [9.368, 4.919, 10.951], [4.225, 10.37, 4.177], [2.187, 2.308, 6.181]], "B": [[6.877, 9.29, 3.87], [3.668, 5.473, 1.258], [1.406, 7.343, 8.009]], "O": [[2.337, 11.158, 0.13], [7.381, 8.042, 3.874], [9.642, 10.722, 1.702], [2.308, 8.114, 7.319], [10.6, 9.058, 10.876], [10.303, 10.668, 4.431], [0.037, 9.195, 2.269], [5.536, 9.48, 3.194], [7.237, 8.113, 10.087], [8.107, 3.112, 2.721], [3.217, 6.247, 2.292], [3.484, 1.431, 6.952], [5.403, 2.719, 5.698], [3.204, 5.368, 8.639], [9.589, 1.438, 7.883], [5.456, 4.582, 9.809], [5.223, 6.714, 3.893], [6.462, 9.952, 0.734], [3.997, 9.169, 1.15], [5.365, 4.78, 7.251], [3.368, 9.355, 5.195], [8.466, 1.273, 5.636], [4.59, 0.432, 0.529], [5.565, 9.557, 8.724], [8.88, 8.139, 1.279], [9.75, 6.635, 10.437], [0.002, 10.69, 7.412], [2.79, 4.725, 0.525], [3.857, 4.555, 4.17], [0.637, 1.694, 6.535], [9.211, 9.417, 6.203], [5.259, 6.978, 8.733], [1.02, 4.0, 8.923], [2.748, 6.877, 4.877], [0.847, 7.722, 9.224], [2.801, 2.078, 4.468], [2.292, 3.971, 6.57], [9.622, 3.679, 6.449], [7.069, 1.061, 1.412], [3.997, 0.211, 9.266], [3.229, 11.092, 2.791], [7.369, 10.402, 4.309], [3.127, 2.406, 10.562], [0.387, 1.505, 9.239], [7.34, 2.92, 7.397], [9.231, 6.68, 6.317], [5.013, 5.451, 0.952], [5.452, 2.525, 2.888], [7.464, 5.585, 2.672], [9.906, 3.642, 9.947], [9.627, 4.782, 1.343], [6.489, 0.427, 10.037], [0.809, 8.704, 5.318], [7.276, 4.744, 5.453], [2.59, 2.419, 1.813], [9.73, 8.259, 8.412], [7.561, 5.554, 11.097], [4.975, 0.372, 4.961], [0.732, 3.077, 0.043], [9.655, 4.981, 3.991], [6.497, 3.331, 0.59], [5.908, 0.564, 7.438], [7.274, 8.095, 7.419], [6.25, 7.539, 1.594], [0.628, 0.566, 2.845], [1.028, 6.144, 7.468]], "Si": [[2.309, 8.237, 5.667], [2.269, 3.21, 0.466], [10.079, 9.196, 1.14], [8.818, 4.605, 2.711], [4.8, 5.437, 8.595], [10.839, 10.684, 2.859], [6.778, 2.565, 2.008], [6.107, 4.751, 11.258], [8.852, 8.021, 7.061], [5.532, 11.139, 8.823], [3.403, 10.663, 1.239], [6.308, 0.212, 0.328], [11.153, 0.979, 7.755], [3.71, 6.088, 3.855], [6.363, 8.15, 8.755], [4.918, 1.203, 6.322], [6.42, 3.87, 6.459], [8.795, 2.359, 6.808], [10.6, 7.9, 9.717], [3.369, 0.851, 10.556], [6.597, 6.825, 3.09], [0.107, 3.023, 9.813], [5.553, 8.962, 1.591], [1.882, 4.811, 7.841]]}}, "run_times": ["melt and quench on the learned potential PET-MAD-S 1.6 (with VASP's single points, to correct its pressure), 6 runs (97 to 102 atoms): 5,555 to 7,754 s each on 4 vCPUs (AMD EPYC).", "r²SCAN+rVV10 relaxation in VASP, 6 runs (97 to 102 atoms): 246 to 356 s each on 16 vCPUs (AMD EPYC, Intel Xeon).", "r²SCAN response to a field in VASP, 4 runs (97 to 102 atoms): 981 to 1,810 s each on 16 vCPUs (AMD EPYC, Intel Xeon).", "r²SCAN+rVV10 force constants in VASP, 4 runs (97 to 102 atoms): 355 to 779 s each on 16 vCPUs (AMD EPYC, Intel Xeon).", "r²SCAN+rVV10 elastic constants in VASP, 6 runs (97 to 102 atoms): 605 to 1,428 s each on 16 vCPUs (AMD EPYC, Intel Xeon).", "HSE06 levels in VASP, 4 runs (97 to 102 atoms): 80 to 209 s each on 16 vCPUs (AMD EPYC, Intel Xeon).", "r²SCAN optical spectrum in VASP, 4 runs (97 to 102 atoms): 375 to 2,052 s each on 16 vCPUs (AMD EPYC, Intel Xeon).", "r²SCAN response to a field in VASP (again, by damped steps, as the Born charges had missed their sum rule), 3 runs (97 to 102 atoms): 953 to 3,114 s each on 16 vCPUs (AMD EPYC, Intel Xeon)."]}